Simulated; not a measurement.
{"formula": "C22H8I2O2", "space_group": "P2_1/c", "property": "orbital make-up of the electronic states", "method": {"name": "r²SCAN+rVV10, with Löwdin's projections of the states", "program": "our DFT code", "known_error": "In our tests on 61 crystals, our DFT code and VASP agreed within 0.05 eV on a centre and 1 point on a share nine times in ten, but another choice of orbitals often changes a share by 10 to 60% of itself, and typically moves a centre by 0.1 eV, or by 0.3 for an early metal's d and 0.7 for a metal's p."}, "notes": ["Our DFT code projects the states on free atoms' orbitals, made orthogonal by Löwdin's method, and our own script averages over energy, so counts and shares are approximate.", "A shell's centre is the mean energy of the middle 80% of its filled states, over all its element's atoms, and its marks are the means around their 10% and 90% points. Its count includes its share of the bonds, so a formally empty shell has one too.", "Energies are from the valence-band top, and states are counted down to −12 eV. A shell may have gaps between its marks, so its centre is a mean and needn't be a level. Weight in a distant band can pull a mark far out, and the centre too.", "The shares of the highest filled and the lowest empty state are means over any states that are degenerate with them. Those within 0.3 eV can differ, since a flatter band nearby can outweigh that state.", "The rest of the states lies in shells that aren't named, such as most elements' outer s, or in no orbital, as between the atoms.", "These states are calculated without spin–orbit coupling, which would split I 5p."], "caution": "Some of these results are doubtful; see the notes after them.", "structure": {"cell": {"a": 4.194, "b": 20.837, "c": 8.836, "beta": 99.44}, "sites": [["C", "4e", 0.0192, 0.1455, 0.069], ["C", "4e", 0.0442, 0.5334, 0.5099], ["C", "4e", 0.1038, 0.0803, 0.0905], ["C", "4e", 0.2113, 0.6642, 0.5513], ["C", "4e", 0.2369, 0.0886, 0.6194], ["C", "4e", 0.2854, 0.5523, 0.6339], ["C", "4e", 0.3265, 0.0244, 0.6408], ["C", "4e", 0.3567, 0.0627, 0.2199], ["C", "4e", 0.3738, 0.6182, 0.6563], ["C", "4e", 0.3836, 0.1345, 0.7195], ["C", "4e", 0.4401, 0.5059, 0.7378], ["H", "4e", 0.0519, 0.1028, 0.5246], ["H", "4e", 0.1435, 0.18, 0.1496], ["H", "4e", 0.2178, 0.5128, 0.0639], ["H", "4e", 0.3116, 0.1843, 0.7029], ["O", "4e", 0.4931, 0.1032, 0.3094], ["I", "4e", 0.3167, 0.7379, 0.083]], "relaxed_in": "r²SCAN+rVV10", "starting_structure": "a measured one from the Crystallography Open Database"}, "values": {"filled_shells": {"C 2p": {"electrons_per_atom": 2.7, "centre_eV": -5.35, "lower_mark_eV": -9.9, "upper_mark_eV": -1.6}, "H 1s": {"electrons_per_atom": 0.7, "centre_eV": -6.22, "lower_mark_eV": -10.1, "upper_mark_eV": -3.7}, "O 2p": {"electrons_per_atom": 4.6, "centre_eV": -3.7, "lower_mark_eV": -7.0, "upper_mark_eV": -1.0}, "I 5p": {"electrons_per_atom": 4.9, "centre_eV": -1.85, "lower_mark_eV": -4.6, "upper_mark_eV": -0.6}}, "shares_within_0.3_eV_of_the_valence_band_top_percent": {"C 2p": 56, "I 5p": 37, "O 2p": 6, "the rest": 1}, "shares_within_0.3_eV_of_the_conduction_band_bottom_percent": {"C 2p": 77, "O 2p": 18, "I 5p": 3, "the rest": 2}, "shares_of_the_highest_filled_state_percent": {"C 2p": 52, "I 5p": 42, "O 2p": 6, "the rest": 1}, "shares_of_the_lowest_empty_state_percent": {"C 2p": 78, "O 2p": 18, "I 5p": 3, "the rest": 2}}, "ground_state": {"method": "r²SCAN+rVV10", "program": "our DFT code", "energy_above_hull_meV_per_atom": 214, "magnetic_order": "none"}, "notes_on_the_results": {"notes": ["What a shell has below the lowest energy that is counted, as in the 2s bands of N, O and F, is left out, so its count can be short. That limit may run through a band here, so the marks and centres of H 1s may depend on it.", "The remaining notes are on the crystal's structure and ground state.", "Its volume ends 5% smaller than in the measured structure from which it began. The calculation leaves out thermal and zero-point expansion.", "In our tests on crystals of molecules, so narrow a gap in r²SCAN+rVV10 was typically 25 to 40% narrower than HSE06's, which may itself be too narrow."]}, "run_times": {"this_property": ["Our DFT code, r²SCAN+rVV10 single point with density of states (68 atoms, 84 k-points, 294-point k-mesh for the density of states): 7.5 min on 16 vCPUs (Intel Xeon)."]}}